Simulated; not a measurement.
{"formula": "LuNiC2", "space_group": "Amm2", "property": "relaxed structure and ground state", "method": {"name": "AM05", "program": "VASP 6.6.1", "in_general": "The crystal is relaxed with density functional theory in VASP, a plane-wave PAW code, using AM05, a GGA functional, with spin. DFT starts from a learned potential's guess (PET-MAD or PET-OMat) where that lies near the starting structure, and from the starting structure too where the guess goes far. A few collinear magnetic orders are tried wherever a moment survives, and the relaxation keeps the starting symmetry unless such an order lowers it. All this is at 0 K, for perfectly ordered crystals, without zero-point energy, spin–orbit coupling, a Hubbard U or long-range dispersion forces. VASP gives the energies, forces and stresses, and our own optimiser moves the atoms and the cell, with the stress corrected for the finite cutoff."}, "values": {"volume_Å3_per_atom": 11.2, "density_g_per_cm3": 9.55, "band_gap_eV": 0.0, "magnetic_order": "none"}, "structure": {"cell": {"a": 3.421, "b": 4.456, "c": 5.877}, "sites": [["Lu", "2a", 0, 0, 0], ["Ni", "2b", 0.5, 0, 0.39], ["C", "4e", 0.5, 0.1547, 0.7004]], "relaxed_in": "AM05", "starting_structure": "a calculated one from the Materials Project", "before_relaxation": {"space_group": "Amm2", "cell": {"a": 3.448, "b": 4.457, "c": 5.914}, "sites": [["Lu", "2a", 0, 0, 0], ["Ni", "2b", 0.5, 0, 0.3907], ["C", "4e", 0.5, 0.1541, 0.7007]]}}, "notes_on_the_results": {"notes": ["Relaxed LuNiC₂: space group Amm2, 4 atoms in the primitive cell, 11.20 Å³ per atom, 9.55 g/cm³", "Neighbours: Lu has 8 C (4 at 2.55 and 4 at 2.58 Å) and 6 Ni (2 at 2.86 and 4 at 2.88 Å). Ni has 4 C (2 at 1.90 and 2 at 1.95 Å) and 6 Lu (2 at 2.86 and 4 at 2.88 Å). C has 1 C at 1.38 Å, 2 Ni at 1.90 and 1.95 Å and 4 Lu (2 at 2.55 and 2 at 2.58 Å). The shortest Lu–Lu distance is 3.42 Å and Ni–Ni 3.42 Å.", "Elemental C couldn't be calculated in AM05, so there is no formation energy.", "Magnetism: no moments. No lower state came from starting with parallel spins.", "Band gap (AM05): none, so it is a metal. The density of states at the Fermi level, averaged over about 0.1 eV, is 0.26 per eV per atom."]}, "run_times": {"this_calculation": ["VASP, AM05 single point, 3 runs (4 atoms, light settings): from 16 s (96 k-points, spin-polarised) to 34 s (490 k-points, spin-polarised) on 16 vCPUs, summing to 67 s.", "The learned potential PET-OMat, finite-difference Hessian to precondition DFT's relaxation, 2 runs (4 atoms): 9 to 11 s each on 4 vCPUs (AMD EPYC).", "VASP, AM05 relaxation, 2 runs (4 atoms, 3 steps): 56 s (448 k-points) and 3.3 min (2,304 k-points) on 16 vCPUs.", "VASP, AM05 single point with band energies (4 atoms, 972 k-points, bands at 386 k-points): 65 s on 16 vCPUs (AMD EPYC).", "Together these used 1.7 vCPU-hours."]}}